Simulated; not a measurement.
{"formula": "Pu3TeBr7", "space_group": "P3m1", "property": "one free layer's structure and bands, and the energy to peel it off the crystal", "method": {"name": "r²SCAN+rVV10, with HSE06 for the gap that is marked so", "program": "dft", "known_error": "Layers with moments or a Hubbard U are all but untested against measurement, and in our tests of r²SCAN+rVV10 on others its exfoliation energies lay within the wide scatter of measurements for three crystals and 35% under the one measurement for a fourth, the gaps of 11 monolayers were on average a fifth narrower than tunnelling spectra give on a substrate (which itself narrows them), and the ionisation energies of three dichalcogenides were within 0.15 eV of the usual values on a substrate, so that with the narrow gaps their affinities came out 0.4 to 0.6 eV too large, while wide-gap BN's ionisation energy was 1.5 eV too small. Those tests were all without HSE06."}, "notes": ["A layer's two faces differ, and the crystal's layers all point one way, so the free layer's energy includes that of the field across it, which the crystal lacks.", "The f electrons may fill other orbitals in each run in HSE06 or with spin–orbit coupling, which isn't checked, so those gaps are less sure.", "The layer is polar, so its ionisation energies and affinities are for its lower face and then its upper one, by the heights in its structure.", "The layer's other figures leave out spin–orbit coupling.", "The free layer keeps the order of spins that it has within the crystal, and no other was tried.", "The shortest contact between the crystal's layers is Te–Br.", "The layer was relaxed with about 14 Å of vacuum between its images, keeping its symmetry, and wasn't tested for distortions or unstable vibrations. Its cell is converged to about 0.3% by its stress, with any steps made between relaxations in fixed cells.", "The space group and the ground state are the bulk crystal's, as are the sizes of the errors in the later notes, though their warnings about the method hold for the layer too.", "The remaining notes are on the crystal's structure and ground state.", "A partly filled 5f shell has several states in r²SCAN, and a calculation can end in one that is up to 0.1 eV per atom above the lowest, with another gap and another ranking of the magnetic orders.", "r²SCAN puts the filled 5f levels of plutonium too high and the empty ones too low, so the real gap may be much wider than r²SCAN's, as it was by 1.5 to 2 eV in our tests of three dioxides.", "With spin–orbit coupling a gap in r²SCAN+rVV10 is usually too narrow, so it needn't be nearer the real one than the gap without.", "r²SCAN+rVV10 can choose the wrong magnetic order, or give one to a crystal that really has none."], "caution": "Some of these results are doubtful; see the notes after them.", "structure": {"free_layer": {"layer_group_in_its_standard_setting": "p3m1", "cell": {"a": 8.628, "b": 8.628, "gamma": 120.0}, "columns": ["element", "x", "y", "height_Å", "moment_within_its_sphere_μB"], "atoms": [["Pu", 0.3269, 0.1634, -0.089, 4.82], ["Pu", 0.8366, 0.1634, -0.089, 4.82], ["Pu", 0.8366, 0.6731, -0.089, 4.82], ["Te", 0.0, 0.0, 1.742, -0.12], ["Br", 0.6667, 0.3333, -1.742, -0.03], ["Br", 0.1579, 0.3158, -1.681, -0.04], ["Br", 0.1579, 0.8421, -1.681, -0.04], ["Br", 0.6842, 0.8421, -1.681, -0.04], ["Br", 0.5084, 0.0168, 1.391, -0.04], ["Br", 0.5084, 0.4916, 1.391, -0.04], ["Br", 0.9832, 0.4916, 1.391, -0.04]], "relaxed_in": "r²SCAN+rVV10"}, "bulk_crystal": {"cell": {"a": 8.585, "c": 6.415}, "sites": [["Pu", "3d", 0.1642, 0.8358, 0], ["Te", "1a", 0, 0, 0.2818], ["Br", "1b", "1/3", "2/3", 0.7416], ["Br", "3d", 0.4906, 0.5094, 0.2406], ["Br", "3d", 0.8358, 0.1642, 0.7625]], "relaxed_in": "r²SCAN+rVV10", "starting_structure": "a calculated one from the Alexandria database"}}, "values": {"exfoliation_energy_meV_per_Å2": 9.8, "exfoliation_energy_meV_per_atom": 57, "exfoliation_energy_from_a_better_stacking_meV_per_Å2": 10.4, "layer_band_gap_eV": 0.95, "layer_gap_is_direct": null, "layer_least_direct_gap_within_one_spin_eV": 0.95, "layer_least_direct_gap_at": "K", "layer_band_gap_hse06_eV": 2.76, "layer_band_gap_with_spin_orbit_eV": 0.77, "layer_ionisation_energy_eV": [5.72, 6.1], "layer_electron_affinity_eV": [4.77, 5.15], "layer_step_in_vacuum_level_eV": 0.38, "layer_magnetic_order": "ferromagnetic", "layer_net_moment_μB_per_formula_unit": 15.0, "layer_thickness_between_outermost_nuclei_Å": 3.48, "layer_strain_when_freed_percent": 0.5, "layer_spacing_in_the_crystal_Å": 6.41, "shortest_contact_between_layers_Å": 3.93}, "ground_state": {"method": "r²SCAN+rVV10", "program": "dft", "energy_above_hull_meV_per_atom": 79, "magnetic_order": "ferromagnetic", "kind_of_order_is_decided_in_this_method": false}, "notes_on_the_results": {"notes": ["By an estimate from runs of rigid layers, the crystal would gain 0.6 meV/Å² by sliding its layers to another stacking.", "The layer's gap comes out indirect, with its valence top at M and its conduction bottom at K, but by under 0.1 eV, too little for the method to settle.", "In HSE06, by the DFT code, at the same positions and without spin–orbit coupling or a dipole correction, the layer's gap is 2.76 eV. The crystal's gap in HSE06 is 2.61 eV.", "In the DFT code's r²SCAN+rVV10, with no dipole correction, the layer's gap is 0.77 eV with spin–orbit coupling and 0.95 eV without. The run with the coupling was started with the spins along the layer's normal.", "The layer keeps about the crystal's gap, which suggests that its f electrons fill the same orbitals. If they don't, the exfoliation energy may be far off.", "The remaining notes are on the crystal's structure and ground state.", "The ground state's moments on plutonium are the spins alone, without the orbital moments that spin–orbit coupling brings. The real moments on plutonium, and their order, may be quite different, or they may vanish.", "The magnetic order is undecided, since the lowest states are too close to rank with confidence.", "The gap depends on the order: in r²SCAN+rVV10 and on the same k-points, another state, with opposed spins and no net moment, has a gap that is 0.06 eV wider."]}, "run_times": {"this_property": ["r²SCAN+rVV10 single point, 8 runs (11 atoms, 96 k-points, spin-polarised): 82 s to 9.1 min each on 16 vCPUs (Intel Xeon), summing to 25 min.", "r²SCAN+rVV10 single point, 2 runs (11 atoms, 16 k-points, spin-polarised, cell with vacuum): 3.5 to 4.3 min each on 4 vCPUs (Intel Xeon).", "r²SCAN+rVV10 relaxation in a fixed cell, 3 runs (11 atoms, 16 k-points, spin-polarised, cell with vacuum): from 2.1 min (4 steps) to 3.3 min (5 steps) on 16 vCPUs (Intel Xeon), summing to 8.1 min.", "r²SCAN+rVV10 single point with band energies, 5 runs (11 atoms, spin-polarised, cell with vacuum): from 96 s (16 k-points, bands at 22 k-points) to 3.1 min (16 k-points, bands at 33 k-points) on 16 vCPUs (Intel Xeon), summing to 12 min.", "HSE06 single point with band energies, 2 runs (11 atoms, 9 k-points, bands at 1 k-point, spin-polarised, cell with vacuum): 6.4 to 8.0 min each on 32 vCPUs (Intel Xeon).", "PBEsol+U single point, 4 runs (11 atoms, spin-polarised): from 16 s (4 k-points, cell with vacuum) to 38 s (9 k-points) on 4 vCPUs (Intel Xeon), summing to 1.8 min.", "PBEsol+U search for the lowest filling of the orbitals, 2 runs (11 atoms, spin-polarised, light settings): 82 s (9 k-points) and 93 s (4 k-points, cell with vacuum) on 4 vCPUs (Intel Xeon).", "HSE06 single point (11 atoms, 36 k-points, spin-polarised): 4.6 min on 16 vCPUs (Intel Xeon).", "HSE06 single point (11 atoms, 36 k-points, spin-polarised): 3.9 min on 32 vCPUs (AMD EPYC).", "r²SCAN+rVV10+SOC single point with band energies, 2 runs (11 atoms, 18 k-points, cell with vacuum): 8.5 min (bands at 14 k-points) and 15 min (with a search for the band edges over many further k-points) on 16 vCPUs (Intel Xeon).", "Together these used 30 vCPU-hours."]}}